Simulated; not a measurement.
{"formula": "LaPbH", "space_group": "Cmcm", "property": "band gap", "method": {"name": "HSE06, without phonons or spin–orbit coupling, but for the values that name the coupling", "program": "dft", "known_error": "In our tests HSE06 closed several narrow gaps, of up to 0.3 eV, and an optical one of 0.75 eV. A zero can also be false where the real crystal has a lower symmetry."}, "values": {"band_gap_eV": 0.0, "band_gap_with_spin_orbit_eV": 0.0}, "structure": {"cell": {"a": 4.527, "b": 12.913, "c": 4.548}, "sites": [["La", "4c", 0, 0.1566, 0.25], ["Pb", "4c", 0, 0.4257, 0.25], ["H", "4c", 0, 0.7426, 0.25]], "relaxed_in": "r²SCAN", "starting_structure": "a guess, made by putting other elements into another crystal's structure, and relaxing or resizing it with learned potentials"}, "ground_state": {"method": "r²SCAN", "program": "dft", "energy_above_hull_meV_per_atom": 0, "band_gap_eV": 0.0, "band_gap_with_spin_orbit_eV": 0.0, "magnetic_order": "none"}, "notes_on_the_results": {"notes": ["When HSE06 is made self-consistent with spin–orbit coupling, there is still no gap."]}, "run_times": {"this_property": ["HSE06 single point with band energies (6 atoms, 144 k-points, bands at 9 k-points): 16 s on 16 vCPUs (Intel Xeon).", "r²SCAN+SOC single point with band energies (6 atoms, 200 k-points, with a search for the band edges over many further k-points): 17 s on 16 vCPUs (Intel Xeon).", "HSE06+SOC single point with band energies (6 atoms, 144 k-points, bands at 4 k-points): 2.7 min on 16 vCPUs (Intel Xeon).", "Together these used 53 vCPU-minutes."]}}